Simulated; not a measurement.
{"formula": "OsC3O3I2", "space_group": "C2/m", "property": "spin–orbit splittings at the band edges", "method": {"name": "r²SCAN with spin–orbit coupling", "program": "dft", "known_error": "In our tests on 11 semiconductors with no atom heavier than tellurium, r²SCAN's split-off energies were typically 5% under the measured ones (in Carrier and Wei, arXiv:cond-mat/0403409), while its gaps are usually too narrow, and its spin splittings have had only one test against measurement (Sakano et al., arXiv:1205.3005)."}, "notes": ["The bands, and so the gap, were made self-consistent with spin–orbit coupling, with no atom moved.", "The crystal has an inversion, which with time reversal keeps every level twofold, so no band's spins are split.", "Coordinates of k are in the reciprocal axes of the conventional cell.", "The remaining notes are on the crystal's structure and ground state.", "In a crystal of molecules, the gap in r²SCAN+rVV10 was typically 35 to 45% narrower than by G₀W₀ in our tests.", "With spin–orbit coupling a gap in r²SCAN+rVV10 is usually too narrow, so it needn't be nearer the real one than the gap without."], "structure": {"cell": {"a": 10.949, "b": 7.734, "c": 9.567, "beta": 107.82}, "sites": [["Os", "4i", 0.07, 0, 0.2264], ["C", "4i", 0.242, 0, 0.2202], ["C", "8j", 0.0986, 0.1819, 0.365], ["O", "4i", 0.3468, 0, 0.2227], ["O", "8j", 0.1118, 0.2969, 0.4429], ["I", "4g", 0, 0.2411, 0], ["I", "4i", 0.1798, 0, 0.7617]], "relaxed_in": "r²SCAN+rVV10", "starting_structure": "a calculated one from the Materials Project"}, "values": {"r²SCAN_gap_without_the_coupling_eV": 2.26, "r²SCAN_gap_with_the_coupling_eV": 2.03, "valence_top_at": "Γ", "conduction_bottom_at": "near k = (0, 0.33, 0.5)", "valence_spin_splitting_meV": 0, "valence_spin_splitting_coefficient_α_eV_Å": 0, "conduction_spin_splitting_meV": 0, "conduction_spin_splitting_coefficient_α_eV_Å": 0}, "ground_state": {"method": "r²SCAN+rVV10", "program": "dft", "energy_above_hull_meV_per_atom": 39, "magnetic_order": "none"}, "notes_on_the_results": {"notes": ["Without the coupling, neither edge is a threefold level that lies clear of the other bands, so no split-off energy is given."]}, "run_times": {"this_property": ["r²SCAN single point (18 atoms, 30 k-points): 11 s on 4 vCPUs (AMD EPYC).", "r²SCAN single point (18 atoms, 96 k-points): 5 s on 16 vCPUs (AMD EPYC).", "r²SCAN single point with band energies, 2 runs (18 atoms, 30 k-points): 8 s (bands at 28 k-points) and 13 s (bands at 62 k-points) on 16 vCPUs (AMD EPYC).", "r²SCAN single point with band energies (18 atoms, 30 k-points, bands at 16 k-points): 15 s on 4 vCPUs (AMD EPYC).", "r²SCAN+SOC single point with band energies (18 atoms, 30 k-points, with a search for the band edges over many further k-points): 21 s on 16 vCPUs (AMD EPYC).", "Together these used 14 vCPU-minutes."]}}